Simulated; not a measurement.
{"material": "amorphous C₅₄Si₄₆ at 2.310 g/cm³", "nominal_atomic_percent": {"C": 54.0, "Si": 46.0}, "how_its_cells_were_made": "Learned potentials (NEPs) cooled 6 melts of about 100 atoms (starting temperature 3300 to 3600 K) at 7.2 to 7.8 K/ps, at the stated density. Of several coolings of each, the amorphous one of lowest energy was annealed by the learned potential PET-MAD. The amorphous ones were 6 from the NEP fitted to PBEsol. VASP, in r²SCAN+rVV10 without spin, then relaxed each glass's atoms at 0 K. Springs hindered gas molecules from forming while it was hot. The density is an input. So fast a quench leaves far more dangling bonds than a real film has, and the composition may really crystallise or unmix.", "cell": "Number 5 of 6. One cell's values scatter about the glass's.", "atoms_in_the_cell": {"C": 54, "Si": 46}, "structure": {"method": "A learned potential's quench, last relaxed in r²SCAN+rVV10 by our DFT code.", "cubic_cell_side_angstrom": 11.173, "positions_angstrom": {"C": [[3.72, 0.15, 0.85], [11.01, 8.31, 2.52], [6.72, 1.53, 5.2], [4.33, 8.9, 5.58], [6.19, 10.92, 2.16], [5.49, 6.44, 1.98], [6.75, 4.19, 0.21], [5.17, 6.85, 3.49], [6.88, 9.47, 6.32], [9.14, 7.24, 7.46], [2.88, 9.13, 2.81], [4.28, 3.93, 4.33], [7.2, 4.66, 3.74], [10.25, 5.17, 3.37], [8.36, 7.55, 4.36], [1.18, 8.46, 5.36], [5.31, 9.95, 6.19], [5.92, 10.01, 3.46], [7.36, 1.33, 6.51], [1.42, 10.89, 7.15], [9.44, 2.34, 3.5], [8.69, 10.4, 8.77], [10.55, 4.85, 8.98], [8.75, 6.15, 1.48], [9.95, 1.12, 5.97], [3.82, 8.48, 8.37], [6.48, 4.39, 8.63], [8.71, 4.13, 6.36], [9.91, 9.95, 8.23], [1.83, 8.87, 11.0], [11.09, 5.99, 5.88], [10.92, 9.11, 5.42], [2.02, 5.9, 1.62], [6.66, 8.0, 9.25], [5.95, 10.99, 8.77], [4.83, 8.92, 0.19], [0.61, 0.17, 3.62], [4.33, 6.19, 10.32], [0.94, 7.38, 8.4], [2.01, 6.03, 3.2], [1.25, 3.15, 4.42], [8.77, 10.49, 3.6], [0.88, 5.81, 0.79], [2.66, 10.79, 7.31], [3.07, 6.28, 5.99], [10.29, 7.62, 10.48], [7.06, 6.95, 10.36], [8.82, 0.72, 0.75], [7.82, 8.99, 0.7], [10.16, 3.45, 0.6], [3.78, 0.95, 3.95], [6.47, 0.08, 10.11], [6.25, 6.51, 6.42], [8.76, 2.33, 9.16]], "Si": [[7.45, 9.53, 10.0], [4.37, 7.31, 6.68], [2.59, 9.62, 5.62], [8.02, 10.61, 1.78], [7.56, 9.32, 4.44], [7.29, 3.4, 9.85], [7.28, 7.75, 7.41], [5.4, 0.15, 4.81], [5.38, 10.67, 0.39], [7.05, 5.13, 1.82], [4.84, 7.9, 9.79], [9.81, 7.52, 5.72], [0.65, 4.98, 4.31], [4.49, 10.19, 7.88], [8.64, 0.99, 4.49], [0.29, 6.14, 9.93], [8.27, 0.81, 10.18], [6.75, 4.67, 6.87], [1.52, 7.9, 3.44], [6.22, 7.85, 0.81], [6.01, 5.41, 10.12], [7.3, 10.9, 7.47], [6.76, 6.43, 4.55], [10.59, 9.91, 3.66], [10.33, 5.02, 1.49], [4.57, 8.66, 3.68], [6.03, 3.55, 4.81], [2.19, 8.33, 9.3], [0.3, 8.28, 0.61], [4.55, 0.79, 2.25], [3.92, 6.09, 0.86], [8.94, 4.1, 4.24], [9.9, 5.36, 7.26], [3.65, 5.73, 4.28], [9.98, 3.51, 9.99], [10.73, 10.67, 6.67], [8.82, 2.37, 7.11], [1.4, 6.9, 6.53], [10.35, 8.15, 8.64], [3.16, 9.55, 0.92], [3.0, 2.71, 4.3], [11.17, 1.79, 4.32], [9.53, 6.94, 2.98], [2.36, 10.82, 3.71], [9.5, 2.13, 1.59], [8.63, 7.33, 0.1]]}}, "density": {"method": "It's an input.", "g_per_cm3": 2.31}, "pressure": {"method": "The static pressure at that density, in r²SCAN+rVV10 by our DFT code.", "known_error": "It was within 1.5 GPa of VASP's in 19 films. It depends on the quench, and isn't a prediction of a deposited film's stress.", "caution": "Some of these results are doubtful; see the notes after them.", "gpa": -10.2, "notes_on_the_results": {"caution": ["At this density the quenched network is strongly stretched, so the values below aren't those of a film that is free of stress."]}}, "thermal_conductivity": {"method": "Calculated by the harmonic theory of Allen and Feldman, in r²SCAN+rVV10 without spin, by our plane-wave PAW DFT code. That relaxed the cell's atoms again at its volume, to 0.003 eV/Å, and found its force constants by perturbation theory, at 500 eV and the k-point (¼, ¼, ¼). They were interpolated to 4×4×4 wavevectors. The long-ranged forces of the Born charges are left out in this cell, where the filled and empty levels at that k-point, which may be a defect's, lie within 0.5 eV, and the levels there are smeared by 0.05 eV. A mode's diffusivity sums its couplings to the others by the heat flux, and we gave that sum's delta function a Gaussian's standard deviation of 1.7 meV, which is four spacings of the lower half of the modes. The modes have Bose–Einstein statistics, and the structure is frozen at every temperature. Anharmonicity, the long free paths of sound waves, any electrons' heat and a film's interfaces are left out.", "known_error": "It failed its check, and can read far too low. For 17 films of silicon nitride, silicon and carbon at room temperature, it gave a median 0.7 of the measured value, and 0.4 to 1.0 for eight in ten. It told them apart no better than one constant does. Hydrogenated silicon came out at a third of the measured value, and a bulk diamond-like carbon at under a tenth. Three carbon films read 0.8 to 1.5 at room temperature, and 0.4 to 0.9 at 100 K.", "cautions": ["Some of these results are doubtful; see the notes after them."], "at_300_k_w_per_m_k": 1.07, "along_x_y_and_z_at_300_k_w_per_m_k": [1.19, 0.902, 1.12], "by_temperature_w_per_m_k": {"100 K": 0.442, "150 K": 0.698, "200 K": 0.875, "250 K": 0.992, "300 K": 1.07, "400 K": 1.17, "500 K": 1.22, "600 K": 1.25}, "notes_on_the_results": {"cautions": ["In this cell, halving or doubling the Gaussian changes the value at 100 K by 19%."]}}, "notes_on_the_results": {"remarks": ["The cells that count have small voids, as 4% of their volume lies over 2.5 Å from any atom."]}, "run_times": ["r²SCAN+rVV10 relaxation, perturbation theory and Allen–Feldman sums in our DFT code (100 atoms): 479 s on 16 vCPUs (AMD EPYC)."]}